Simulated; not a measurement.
{"title": "Al(CH₃)₂* → AlCH₃* + CH₃*, at two bonded surface atoms (Al–CH₃ and As–Al(CH₃)₂) on AlAs(110)", "sort": "decomposition of an adsorbed fragment", "process": "epitaxy on AlAs from the vapour, or its doping, pretreatment or contamination", "equation": "Al(CH₃)₂* → AlCH₃* + CH₃*", "surface": "AlAs(110): unreconstructed, and the face of cleavage rather than the usual one of growth. It is clean but for the reacting site. The site is two bonded surface atoms (Al and As), of which the first bears CH₃ and the second Al(CH₃)₂. In the equation, * marks a group on the surface.", "series": [{"series": "decomposition of an adsorbed fragment, as the reaction changes (crystal: AlAs; face: (110); cover of the other sites: none; site: two bonded surface atoms; group's atom: the anion; other atom's group: CH₃)", "what_changes": "the reaction", "here": "Al(CH₃)₂* → AlCH₃* + CH₃*, at two bonded surface atoms (Al–CH₃ and As–Al(CH₃)₂)"}, {"series": "decomposition of an adsorbed fragment, as the crystal changes (reaction: Al(CH₃)₂* → AlCH₃* + CH₃*; face: (110); cover of the other sites: none; site: two bonded surface atoms; group's atom: the anion; other atom's group: CH₃)", "what_changes": "the crystal", "here": "AlAs, at two bonded surface atoms (Al–CH₃ and As–Al(CH₃)₂)"}], "method": {"slab": "The slab has 5 atomic layers, and was built at the bulk's r²SCAN+rVV10 lattice constants. Its lowest layer is held, as is the underside's ending of H. The top's reconstruction and cover were chosen, and weren't tested against others. For this record DFT relaxed all but the 24 held atoms of the slab's 85 (Al₃₁As₃₀C₃H₂₁), in a periodic cell of 12.02 by 11.33 Å at 90° (1.36 nm²) that is 27.5 Å high.", "dft": "Plane-wave PAW DFT in our DFT code, with a cutoff of 510 eV (around which the plane waves fade out), a 2×2 mesh of k-points shifted from Γ by 0.5 and 0.5 of a step, Gaussian smearing of 0.02 eV and a dipole correction. Structures were converged on r²SCAN+rVV10's own forces, to 0.03 eV/Å unless a doubt says otherwise, by our optimiser, in which a learned potential only chooses the next point. Each energy is then a single point with a search for lower electronic states, magnetic ones included. The values in HSE06-D3(BJ), rev-vdW-DF2, RPBE and ωB97M-V are such single points on r²SCAN+rVV10's structures, and not those methods' own minima or saddles. RPBE has no dispersion term, so can put a state that dispersion binds, as it does a large adsorbed molecule, far too high.", "search": "Paths were searched with the potential PET-MAD (PET-MAD-S 1.6, learned from r²SCAN without spin), with D3(BJ) added. From 17 choices of reacting atoms it relaxed 103 poses with the bonds half made, tried to climb from 16 of them to saddles, and drove the bonds from 10 other starts, and found 6 paths, repeats included. The choices were of these sorts: the group's CH₃ moves to a surface Al atom that is bonded to its site, and its Al atom bonds to a surface Al atom that is bonded to its site; the group's CH₃ moves to a surface Al atom that is bonded to its site, and its Al atom bonds to a surface Al atom that is three or more bonds from its site; the group's CH₃ moves to a surface Al atom that is bonded to its site, and its Al atom bonds to a surface As atom that is two bonds from its site; the group's CH₃ moves to a surface Al atom that is three or more bonds from its site, and its Al atom bonds to a surface Al atom that is bonded to its site; the group's CH₃ moves to a surface Al atom that is three or more bonds from its site, and its Al atom bonds to a surface Al atom that is three or more bonds from its site; the group's CH₃ moves to a surface Al atom that is three or more bonds from its site, and its Al atom bonds to a surface As atom that is two bonds from its site; the group's CH₃ moves to a surface As atom that is two bonds from its site, and its Al atom bonds to a surface Al atom that is bonded to its site; the group's CH₃ moves to a surface As atom that is two bonds from its site, and its Al atom bonds to a surface Al atom that is three or more bonds from its site. 2 of the lowest paths were then tried in DFT. The record gives one that runs downhill from the gas if there is one, and otherwise the lowest, preferring those without side reactions. Each saddle has a negative curvature in DFT, and was followed down on both sides. A lower path, or another reaction altogether, may exist. For the starting surface, DFT also began from a like step's form, with this step's elements put in and relaxed on a learned potential.", "zero_point_terms": "They are harmonic, from the vibrations of 17 atoms at and around the reacting bonds, with all the others held. Each is for r²SCAN+rVV10's own states, and needn't suit a method whose value is between others.", "warnings": "The optimiser's points go through the program's interface for dynamics, which can warn of a trajectory's energy whenever the search jumps to an unrelated structure. A real change of electronic state at a given structure shows against its single point, and is then listed as a doubt."}, "known_errors": ["This sort of step missed our check against measurements. Against a barrier that we estimated from the measured lifetime of SiH₃ on Si(001) and an assumed prefactor, with zero-point terms added and the lowest of our mechanisms, r²SCAN+rVV10 was 0.34 eV too low (36% of its size). On the same structures the error was 0.34 eV (37%) in HSE06-D3(BJ), 0.53 eV (56%) in rev-vdW-DF2, 0.40 eV (43%) in RPBE.", "In 94 random steps of this kind, a second search with two to four times the tries found a path more than 0.1 eV lower, or one with no barrier, in 6, where barriers averaged 1.0 eV. Six slower ones hadn't ended, and neither search can find a mechanism that wasn't among its routes.", "On our structures, mostly of non-metals, VASP's single points repeated 133 of r²SCAN+rVV10's barriers to 0.008 eV on average (1% of their mean size), and 159 reaction energies to 0.012 eV (1%). A finer k-mesh moved such values by under 0.01 eV on average (under 1%), and by 0.17 eV at most.", "Energies are electronic ones, extrapolated to no smearing, with no zero-point, thermal or entropy terms and no spin–orbit coupling. They hold for this slab and coverage, and the slab's size wasn't varied for this case."], "doubts": ["Some of these results are doubtful; see the notes after them."], "reacting_bonds": {"site_and_mechanism": "the group's CH₃ moves to a surface Al atom that is bonded to its site, and its Al atom bonds to a surface As atom that is two bonds from its site", "bonds_to_form": ["C82–Al7", "Al77–As5"], "bonds_to_break": ["Al77–C82"]}, "outcome": "One saddle was found on the path.", "values": [{"quantity": "barrier", "definition": "The energy of the saddle less that of the surface before the step. The path itself starts 0.15 eV above the latter, and no barrier between those two was calculated.", "eV": {"r²SCAN+rVV10": 0.53, "HSE06-D3(BJ)": 0.59, "rev-vdW-DF2": 0.55, "RPBE": 0.57, "ωB97M-V": 0.5}, "agreement": "The slab's 4 methods with dispersion span 0.09 eV, or 17% of r²SCAN+rVV10's value.", "zero_point_term_to_add_eV": {"r²SCAN+rVV10": -0.01}}, {"quantity": "reverse barrier", "definition": "The energy of the saddle less that of the path's end.", "eV": {"r²SCAN+rVV10": 0.36, "HSE06-D3(BJ)": 0.38, "rev-vdW-DF2": 0.35, "RPBE": 0.4, "ωB97M-V": 0.27}, "agreement": "The slab's 4 methods with dispersion span 0.11 eV, or 31% of r²SCAN+rVV10's value.", "zero_point_term_to_add_eV": {"r²SCAN+rVV10": -0.01}}, {"quantity": "reaction energy", "definition": "The energy of the path's end less that of the surface before the step. It's negative where the step releases energy. The product is the minimum in which this path ends, and may not be the lowest.", "eV": {"r²SCAN+rVV10": 0.17, "HSE06-D3(BJ)": 0.2, "rev-vdW-DF2": 0.2, "RPBE": 0.18, "ωB97M-V": 0.23}, "agreement": "The slab's 4 methods with dispersion agree on the sign, and span 0.06 eV, or 35% of r²SCAN+rVV10's value. RPBE, without dispersion, has the same sign as r²SCAN+rVV10.", "zero_point_term_to_add_eV": {"r²SCAN+rVV10": 0.0}}, {"quantity": "reaction energy to the lowest product found", "definition": "The same equation's energy, to the lowest product of a separate search over sites and conformers, which a learned potential proposed and DFT relaxed. No path to that product was calculated. This case's series take this value. Its route or site, before it relaxed: the group's CH₃ moves to a surface Al atom that is bonded to its site, and its Al atom bonds to a surface Al atom that is bonded to its site. In it As4 is bonded to Al16, Al77, Al7 and Al8; Al7 is bonded to C82, As19, As4 and As6; Al77 is bonded to C78, As4, As6 and As13; C82 is bonded to H85, H83, H84 and Al7. It's the lower of the two in r²SCAN+rVV10, but in RPBE the product of the plain reaction energy lies lower.", "eV": {"r²SCAN+rVV10": 0.09, "HSE06-D3(BJ)": 0.05, "rev-vdW-DF2": 0.09, "RPBE": 0.21, "ωB97M-V": 0.11}, "agreement": "The slab's 4 methods with dispersion agree on the sign, and span 0.06 eV. RPBE, without dispersion, has the same sign as r²SCAN+rVV10."}], "rate_constants": {"about": "log₁₀ of rates in s⁻¹ over one saddle at one site, by harmonic transition-state theory. Each takes its method's energies, and r²SCAN+rVV10's quantum vibrations of the atoms that the zero-point terms cover, with those under 50 cm⁻¹ raised to that. The spread is that of the methods with dispersion. It isn't the whole error, since tunnelling, other paths, anharmonic motion and the other atoms' entropy are left out. None is given where a barrier is too low for the theory, or from a molecule that the method binds by under 3kT. They haven't been checked against measurements, and aren't rates of growth or etching.", "tables": [{"of": "From the surface before the step over the saddle.", "rates": [{"celsius": 400, "log10_per_second": {"r²SCAN+rVV10": 8.7, "HSE06-D3(BJ)": 8.3, "rev-vdW-DF2": 8.6, "RPBE": 8.4, "ωB97M-V": 9.0}, "spread_in_decades": 0.7}, {"celsius": 550, "log10_per_second": {"r²SCAN+rVV10": 9.4, "HSE06-D3(BJ)": 9.1, "rev-vdW-DF2": 9.4, "RPBE": 9.2, "ωB97M-V": 9.6}, "spread_in_decades": 0.5}, {"celsius": 700, "log10_per_second": {"r²SCAN+rVV10": 10.0, "HSE06-D3(BJ)": 9.7, "rev-vdW-DF2": 9.9, "RPBE": 9.7, "ωB97M-V": 10.1}, "spread_in_decades": 0.4}]}, {"of": "Backwards from the path's end over the saddle.", "rates": [{"celsius": 400, "log10_per_second": {"r²SCAN+rVV10": 9.8, "HSE06-D3(BJ)": 9.6, "rev-vdW-DF2": 9.9, "RPBE": 9.5, "ωB97M-V": 10.4}, "spread_in_decades": 0.8}, {"celsius": 550, "log10_per_second": {"r²SCAN+rVV10": 10.3, "HSE06-D3(BJ)": 10.1, "rev-vdW-DF2": 10.3, "RPBE": 10.0, "ωB97M-V": 10.8}, "spread_in_decades": 0.7}, {"celsius": 700, "log10_per_second": {"r²SCAN+rVV10": 10.6, "HSE06-D3(BJ)": 10.5, "rev-vdW-DF2": 10.7, "RPBE": 10.4, "ωB97M-V": 11.1}, "spread_in_decades": 0.6}]}]}, "states": {"about": "All of these are r²SCAN+rVV10's, unless a key names another method. An atom's number is its place in the cell, and a bonded neighbour is any atom within about 1.3 times the sum of the covalent radii, which at a saddle can be a mere contact. Energies count from the surface before the step, with any arriving gas far away. An imaginary wavenumber is from DFT's curvature along a direction that the optimiser's model gave, so its size is a lower limit. A slab's gap and edges are those of the whole thin slab at its k-points, surface states and underside included, so they aren't the material's own. Those points omit Γ, so they can overstate even the slab's gap, and serve only to compare states. The dipole is the whole cell's, and is positive where its positive end is on top.", "in_order": [{"state": "the surface before the step", "is": "a minimum", "energy_eV": 0.0, "lengths_Å": {"C82–Al7": 4.62, "Al77–As5": 6.11, "Al77–C82": 2.0}, "bonded_neighbours_Å": {"As5": "Al9 2.37, Al17 2.44, Al8 2.50", "Al7": "As19 2.35, As4 2.39, As6 2.40", "Al77": "C78 1.95, C82 2.00, As4 2.55, As6 2.64", "C82": "H84 1.09, H83 1.10, H85 1.10, Al77 2.00, Al1 2.46"}, "bader_charges_e": {"As5": -1.92, "Al7": 2.01, "Al77": 2.27, "C82": -0.79}, "gap_eV": {"r²SCAN+rVV10": 1.93, "HSE06-D3(BJ)": 2.29}, "band_edges_from_the_vacuum_eV": {"r²SCAN+rVV10": {"highest_filled": -5.49, "lowest_empty": -3.57}, "HSE06-D3(BJ)": {"highest_filled": -5.73, "lowest_empty": -3.44}}, "dipole_e_Å": 0.26}, {"state": "the path's start", "is": "a minimum", "energy_eV": 0.15, "lengths_Å": {"C82–Al7": 2.17, "Al77–As5": 4.52, "Al77–C82": 2.1}, "other_bonds_since_the_reactants": "Al8–Al77 and C73–Al77 formed, and Al1–C82 and As6–Al77 parted"}, {"state": "the saddle", "is": "a saddle", "energy_eV": 0.53, "lengths_Å": {"C82–Al7": 1.98, "Al77–As5": 3.8, "Al77–C82": 3.11}, "angles_deg": {"Al77–C82–Al7": 84, "C82–Al77–As5": 142}, "imaginary_wavenumber_per_cm": 32, "bonded_neighbours_Å": {"As5": "Al9 2.42, Al8 2.42, Al17 2.45", "Al7": "C82 1.98, As6 2.47, As19 2.47, As4 2.53", "Al77": "C78 1.93, C73 2.02, As4 2.35, Al8 2.75", "C82": "H83 1.09, H85 1.10, H84 1.10, Al7 1.98"}, "bader_charges_e": {"As5": -1.96, "Al7": 2.19, "Al77": 2.28, "C82": -0.76}, "gap_eV": {"r²SCAN+rVV10": 1.93, "HSE06-D3(BJ)": 2.29}, "dipole_e_Å": 0.56, "other_bonds_since_the_reactants": "Al8–Al77 and C73–Al77 formed, and Al1–C82 and As6–Al77 parted"}, {"state": "the path's end", "is": "a minimum", "energy_eV": 0.17, "lengths_Å": {"C82–Al7": 1.96, "Al77–As5": 2.57, "Al77–C82": 4.59}, "bonded_neighbours_Å": {"As5": "Al17 2.45, Al9 2.46, Al8 2.48, Al77 2.57", "Al7": "C82 1.96, As6 2.50, As19 2.51, As4 2.56", "Al77": "C78 1.93, C73 2.10, As4 2.50, As5 2.57, Al8 2.53", "C82": "H83 1.09, H85 1.09, H84 1.10, Al7 1.96"}, "bader_charges_e": {"As5": -2.09, "Al7": 2.17, "Al77": 2.26, "C82": -0.74}, "gap_eV": {"r²SCAN+rVV10": 1.91, "HSE06-D3(BJ)": 2.28}, "dipole_e_Å": 0.38, "other_bonds_since_the_reactants": "Al8–Al77 and C73–Al77 formed, and Al1–C82 and As6–Al77 parted"}]}, "structures": {"about": "Positions in Å of the reacting groups and the atoms that hold them, with the vacuum along +z. The slab is periodic in its plane, so two bonded atoms may be printed a cell apart. The minima and saddles are r²SCAN+rVV10's.", "the path's start": "As4 2.00 3.92 15.29; As5 5.98 4.04 15.54; As6 10.04 4.04 15.54; Al7 0.02 5.41 15.15; Al8 3.99 5.41 15.15; Al9 8.01 5.18 14.90; Al17 6.01 2.83 13.41; As19 0.01 7.01 13.30; C73 3.76 6.58 16.97; Al77 2.00 5.45 17.15; C78 2.00 4.83 18.98; C82 0.24 6.59 16.97; H83 0.86 7.42 17.34; H84 -0.35 6.19 17.79; H85 -0.45 7.18 16.35", "the saddle": "As4 1.96 4.17 15.12; As5 5.98 4.02 15.50; As6 10.02 4.01 15.53; Al7 -0.11 5.58 15.36; Al8 4.08 5.43 15.00; Al9 8.03 5.16 14.90; Al17 6.02 2.80 13.37; As19 -0.01 7.01 13.34; C73 3.88 6.38 17.11; Al77 2.70 4.75 17.28; C78 2.45 4.10 19.08; C82 0.15 6.53 17.08; H83 0.95 7.28 17.05; H84 0.32 5.85 17.93; H85 -0.76 7.07 17.33", "the path's end": "As4 2.07 4.10 15.31; As5 5.91 4.10 15.31; As6 10.04 3.97 15.56; Al7 -0.04 5.54 15.48; Al8 3.97 5.60 14.93; Al9 8.09 5.18 14.96; Al17 5.98 2.72 13.29; As19 0.01 6.94 13.40; C73 3.98 6.20 17.05; Al77 3.94 4.11 16.97; C78 4.03 3.23 18.69; C82 0.07 6.57 17.14; H83 0.91 7.28 17.14; H84 0.19 5.90 17.99; H85 -0.84 7.16 17.30"}, "notes_on_the_results": {"doubts": ["As relaxed, the path's start differs from the surface as it was built and described: it has gained 1 Al–C bond and 1 C–Al bond.", "As relaxed, the surface differs from the surface as it was built and described: it has gained 1 As–Al bond.", "DFT reached a form of the surface 0.25 eV below the one that it began from, and energies count from the lower. A state that doesn't share that form may be too high by about as much."]}, "run_times": ["relaxations with the learned potential PET-MAD and D3(BJ) (85 atoms): 76 s on 8 vCPUs (Intel Xeon).", "search for the step's paths with the learned potential PET-MAD and D3(BJ) (85 atoms): 1,187 s on 16 vCPUs (AMD EPYC).", "r²SCAN+rVV10 relaxation in our DFT code, with the learned potential PET-MAD choosing the steps, 5 runs (85 atoms): 79 to 218 s each on 16 vCPUs (AMD EPYC, Intel Xeon, Intel Xeon 6975P-C).", "r²SCAN+rVV10 single point in our DFT code, with a search for lower electronic states, 8 runs (85 atoms): 112 to 378 s each on 16 vCPUs (AMD EPYC, AMD EPYC 9755, Intel Xeon).", "r²SCAN+rVV10 search for saddles and their ends in our DFT code, with the learned potential PET-MAD choosing the steps (85 atoms): 905 s on 16 vCPUs (AMD EPYC).", "rev-vdW-DF2 single point in our DFT code, with a search for lower electronic states, 2 runs (85 atoms): 86 to 238 s each on 16 vCPUs (AMD EPYC, AMD EPYC 9755).", "RPBE single point in our DFT code, with a search for lower electronic states, 2 runs (85 atoms): 62 to 129 s each on 16 vCPUs (AMD EPYC, AMD EPYC 9755).", "HSE06-D3(BJ) single point in our DFT code, with a search for lower electronic states, 2 runs (85 atoms): 22 to 26 s each on one H100.", "ωB97M-V single point in our DFT code, with a search for lower electronic states, 2 runs (85 atoms): 55 to 58 s each on one H100.", "rev-vdW-DF2 single points on 2 structures in our DFT code, with a search for lower electronic states (85 atoms): 275 s on 16 vCPUs (AMD EPYC 9755).", "RPBE single points on 2 structures in our DFT code, with a search for lower electronic states (85 atoms): 270 s on 16 vCPUs (AMD EPYC 9755).", "HSE06-D3(BJ) single points on 2 structures in our DFT code, with a search for lower electronic states (85 atoms): 42 s on one H100.", "ωB97M-V single points on 2 structures in our DFT code, with a search for lower electronic states (85 atoms): 106 s on one H100.", "r²SCAN+rVV10 force constants by finite differences in our DFT code, 3 runs (85 atoms): 2,057 to 2,964 s each on 16 vCPUs (AMD EPYC 9755, Intel Xeon).", "search for the lowest product with the learned potential PET-MAD and D3(BJ) (85 atoms): 231 s on 16 vCPUs (Intel Xeon)."]}